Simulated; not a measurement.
{"material": "amorphous Zn₄₂Sn₃₁Zr₂₂In₅ oxide", "nominal_atomic_percent": {"In": 1.96, "O": 60.86, "Sn": 12.13, "Zn": 16.44, "Zr": 8.61}, "how_its_cells_were_made": "The learned potential PET-MAD-S 1.6 cooled 6 melts of about 99 atoms (starting temperature 3500 to 4000 K) at 77 to 88 K/ps, with its pressure corrected to DFT's, to 45% of their starting temperature, and then to 300 K in a few ps. VASP, in r²SCAN+rVV10 without spin, then relaxed each glass's atoms and volume at 0 K. Springs kept the hot anions from pairing. So fast a quench leaves more disorder than a real glass has, and the composition may really crystallise or unmix.", "cell": "Number 5 of 6. One cell's values scatter about the glass's.", "atoms_in_the_cell": {"In": 2, "O": 62, "Sn": 12, "Zn": 17, "Zr": 9}, "structure": {"method": "A learned potential's quench, last relaxed in r²SCAN+rVV10 by our DFT code.", "cubic_cell_side_angstrom": 10.874, "positions_angstrom": {"In": [[4.08, 4.59, 2.64], [10.06, 9.06, 9.7]], "O": [[2.02, 7.37, 4.68], [8.11, 5.72, 10.27], [6.5, 6.25, 7.5], [10.56, 2.03, 8.08], [0.76, 4.78, 8.36], [9.8, 10.06, 7.86], [10.05, 3.19, 10.43], [4.2, 1.85, 7.11], [7.51, 3.09, 0.08], [0.05, 5.89, 0.54], [1.24, 8.3, 1.79], [7.64, 7.22, 4.13], [10.14, 7.64, 3.43], [10.39, 2.08, 5.41], [8.22, 1.48, 7.16], [7.62, 1.96, 4.47], [3.56, 8.73, 0.1], [7.69, 8.51, 8.31], [5.22, 5.81, 3.88], [3.6, 0.18, 1.05], [0.02, 5.0, 5.09], [3.49, 0.21, 9.19], [4.54, 9.06, 3.17], [5.02, 10.84, 5.32], [5.4, 7.8, 5.66], [8.3, 0.6, 9.67], [5.51, 3.65, 5.49], [2.66, 9.9, 5.18], [3.09, 3.16, 9.29], [8.85, 8.39, 0.47], [6.67, 3.24, 8.31], [9.98, 7.1, 8.9], [2.69, 4.24, 4.15], [10.5, 9.95, 4.91], [1.33, 1.24, 0.01], [6.56, 10.48, 0.63], [1.19, 9.16, 9.83], [3.07, 1.74, 4.32], [5.21, 1.64, 10.55], [6.05, 3.66, 2.2], [5.57, 0.96, 2.87], [8.54, 1.28, 1.86], [7.67, 9.98, 5.89], [8.17, 4.4, 5.18], [3.72, 8.61, 7.57], [10.41, 10.5, 0.77], [5.63, 8.04, 9.75], [9.43, 7.22, 5.93], [9.12, 4.39, 8.04], [2.91, 6.41, 9.73], [8.66, 5.37, 2.35], [7.71, 9.71, 3.28], [3.48, 5.18, 6.62], [5.47, 5.06, 10.56], [2.96, 3.16, 1.67], [1.68, 0.4, 7.24], [5.75, 10.27, 8.13], [1.83, 10.57, 2.81], [6.23, 6.91, 1.4], [1.73, 3.15, 6.62], [0.01, 2.45, 2.57], [3.42, 6.26, 1.64]], "Sn": [[4.51, 6.82, 0.08], [3.74, 0.0, 3.57], [10.36, 1.65, 0.83], [7.16, 4.92, 1.0], [10.21, 5.26, 9.68], [6.73, 0.22, 4.39], [6.61, 1.61, 1.18], [5.76, 8.17, 7.64], [9.21, 5.87, 4.34], [8.86, 8.76, 4.75], [3.54, 3.18, 5.73], [7.8, 10.54, 7.9]], "Zn": [[6.6, 5.03, 8.96], [9.72, 7.01, 1.58], [9.41, 2.1, 3.75], [7.19, 2.96, 6.37], [1.72, 6.61, 0.89], [4.97, 2.5, 8.75], [6.77, 3.77, 3.97], [2.69, 4.96, 8.44], [3.54, 8.18, 5.48], [1.68, 2.08, 8.39], [8.43, 10.09, 1.4], [7.47, 7.65, 10.3], [2.55, 8.19, 9.04], [8.61, 6.82, 7.56], [1.87, 5.61, 5.27], [5.34, 5.66, 5.92], [1.73, 2.68, 3.26]], "Zr": [[8.56, 2.5, 9.08], [10.7, 0.48, 6.6], [3.17, 2.02, 0.12], [5.86, 7.61, 3.34], [10.67, 3.74, 6.71], [4.9, 10.21, 10.36], [1.11, 8.89, 3.79], [1.8, 9.99, 0.74], [3.65, 10.78, 7.04]]}}, "density": {"method": "The volume that VASP's r²SCAN+rVV10 gave after the learned potential's quench.", "known_error": "It was 4% from the measured density (root mean square) in 45 oxide glasses and dense films.", "g_per_cm3": 5.91}, "thermal_conductivity": {"method": "Calculated by the harmonic theory of Allen and Feldman, in r²SCAN+rVV10 without spin, by our plane-wave PAW DFT code. That relaxed the cell's atoms again at its volume, to 0.003 eV/Å, and found its force constants by perturbation theory, at 500 eV and Γ. They were interpolated to 4×4×4 wavevectors, with the long-ranged forces of the Born charges. A mode's diffusivity sums its couplings to the others by the heat flux, and we gave that sum's delta function a Gaussian's standard deviation of 1 meV, which is four spacings of the lower half of the modes. The modes have Bose–Einstein statistics, and the structure is frozen at every temperature. Anharmonicity, the long free paths of sound waves, any electrons' heat and a film's interfaces are left out.", "known_error": "It usually reads low, and it failed its check on films. For about 55 bulk oxide glasses at room temperature, it gave a median 0.8 of the measured value, and 0.65 to 1.1 for eight in ten. About a quarter of those were measured as diffusivities, which we multiplied by our own heat capacities. For 19 oxide and nitride films the median was 0.8 too, but that range was 0.5 to 1.6, and it predicted the changes between one laboratory's films no better than assuming none. In–Zn and In–Ga–Zn oxides read 0.45 to 0.75, and no oxide of Hf or Zr could be checked. Other temperatures are nearly unchecked, and the cold values can be much lower still, as Si₃N₄'s was at 100 K.", "at_300_k_w_per_m_k": 0.825, "along_x_y_and_z_at_300_k_w_per_m_k": [0.887, 0.759, 0.829], "by_temperature_w_per_m_k": {"100 K": 0.445, "150 K": 0.597, "200 K": 0.702, "250 K": 0.774, "300 K": 0.825, "400 K": 0.887, "500 K": 0.92, "600 K": 0.94}}, "dielectric_response": {"method": "Perturbation theory in r²SCAN+rVV10 by our DFT code, on a shifted 2×2×2 mesh, with the ions' part from the harmonic modes at Γ. One soft mode can dominate that part in a cell.", "known_error": "These weren't themselves checked against measurements. In 356 oxide cells both constants were a median 2% above those of a method in VASP, whose static constant erred by about 25% against measured oxides. That one was 1.6 to 1.8 times too high for five of nine films with much La or Zr, and only 0.4 to 0.6 of the four highest measured constants, those of Nb₂O₅, SrTa₂O₆, LaLuO₃ and a bismuth borate.", "electronic_dielectric_constant": 4.23, "static_dielectric_constant": 16.6, "mean_born_charges_e": {"In": 3.39, "O": -2.2, "Sn": 4.07, "Zn": 2.19, "Zr": 4.86}}, "run_times": ["r²SCAN+rVV10 relaxation, perturbation theory with a field and Allen–Feldman sums in our DFT code (102 atoms): 652 s on 16 vCPUs (AMD EPYC)."]}